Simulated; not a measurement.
{"formula": "Yb2Ru2O7", "space_group": "Fd-3m", "property": "optical response and colour of a metal", "method": {"name": "r²SCAN", "program": "dft", "known_error": "In our tests on 21 metals, its reflectance near 633 nm missed the measured one by 4 percentage points in the median, but by 19 to 28 in copper, TiN and AuAl₂, and in an earlier test by 38 in VN."}, "notes": ["The spectrum is that of independent particles, without local fields or spin–orbit coupling. The free electrons' damping isn't calculated, but taken as 0.1 eV. The transitions between bands are smeared by 0.1 eV, and their lifetimes, which would smooth peaks and dips, are left out.", "A reflectance is a flat surface's at normal incidence, and the colour is that of its mirror reflection in daylight. They and ε are means over polarisations. The film is free-standing and has that mean ε, and the sunlight is AM1.5G. The sphere is far smaller than the wavelength, and a value for a range is a mean over photon energy. The dip is the lowest clear local minimum from 390 to 750 nm, and its place is only rough.", "The lowest plasmon is taken as the first energy at which ε₁ rises through zero with an ε₂ under 2, or under 5 if that zero is sharp.", "The remaining notes are on the crystal's structure and ground state.", "r²SCAN binds trivalent Yb too weakly, by about 0.6 eV for each Yb atom beyond its usual error, and divalent YbCl₂ by 0.4, in our tests against measurement. It also puts Yb's filled 4f levels too high, which narrows the gap of a compound of divalent Yb or closes it.", "The magnetic orders were compared without spin–orbit coupling, which is strong on Ru, and can change which is lowest.", "r²SCAN can give a metal moments that are too large, or that the real one lacks, and can choose the wrong order."], "caution": "Some of these results are doubtful; see the notes after them.", "values": {"unscreened_plasma_energy_of_free_electrons_eV": 0.79, "polarisation_of_plasmon_and_onset": "in the direction in which the crystal conducts best", "lowest_plasmon_eV": null, "interband_onset_eV": null, "reflectance_percent": {"450 nm": 22, "550 nm": 24, "633 nm": 27, "650 nm": 26}, "permittivity_at_633_nm": {"ε1": 7.6, "ε2": 4.6}, "dip_in_reflectance": {"wavelength_nm": 480, "reflectance_percent": 20}, "interband_ε2": {"0.5 eV": 3.3, "0.75 eV": 6.9, "1 eV": 2.6, "1.25 eV": 3.8, "1.5 eV": 3.0, "2 eV": 4.8, "3 eV": 3.8, "5 eV": 4.1}, "colour_CIELAB": {"L*": 56, "a*": 4, "b*": 4, "C*": 6}, "sunlight_absorbed_by_an_opaque_piece_percent": 75, "daylight_through_a_10_nm_film_percent": 62, "width_of_hyperbolic_range_eV": null, "absorption_of_a_small_sphere_in_water_um2_per_um3": {"400 to 700 nm": 8.1, "700 to 1350 nm": 3.8}, "mean_interband_ε2_from_800_to_2500_nm": 4.1}, "structure": {"origin_choice": 2, "cell": {"a": 10.084}, "sites": [["Yb", "16c", 0, 0, 0], ["Ru", "16d", 0.5, 0.5, 0.5], ["O", "8a", 0.125, 0.125, 0.125], ["O", "48f", 0.4139, 0.125, 0.125]], "relaxed_in": "r²SCAN", "starting_structure": "a calculated one from the Materials Project"}, "ground_state": {"method": "r²SCAN", "program": "dft", "energy_above_hull_meV_per_atom": 0, "magnetic_order": "antiferromagnetic", "kind_of_order_is_decided_in_this_method": false}, "notes_on_the_results": {"notes": ["The plasmon is given for light polarised in the direction in which the crystal conducts best. That polarisation's ε₁ first rises through zero at 0.38 eV, but with an ε₂ of 4.0 that is too damped to count as a plasmon. With such a loss a zero counts only if its width is under a fifth of its energy, and this one's width is 0.08 eV, which depends on the assumed damping. That polarisation has no plasmon up to 24 eV.", "Up to 8 eV, the mean ε₂ of the transitions between bands has local peaks of 7.1 at 0.7 eV, 5.0 at 2.1 eV, 6.4 at 3.2 eV and 5.5 at 6.7 eV. For light polarised in the direction in which the crystal conducts best, the ε₂ of the transitions between bands is already over 1 at 0.3 eV, the lowest energy that is looked at, so no onset is given.", "Between 0.5 and 5 eV, a small sphere of it in water absorbs with its most prominent peak at 2.28 eV, where its cross-section for each volume is 11 μm² per μm³ and ε is 4.3 + 4.8i for the polarisation that absorbs most. By 5 eV that cross-section has risen further, to 28. The sphere's plasmon needs ε₁ near −3.5 and a small ε₂.", "These are the figures of the magnetic order that is given, and can change much with that order. The plasma energy and colour can be far off if the moments are false. Correlation, which makes the electrons of a narrow f band heavier, is left out, so the real plasma energies are probably lower. Its magnetic order, with its orbitals, has less symmetry than the structure, and so adds to any difference between polarisations. Domains, or warmth, would average that part out. r²SCAN misplaces the f levels of Yb, so the transitions from or to them are unreliable.", "The order of its spins splits polarisations that the structure makes alike, so its contrast between polarisations and any hyperbolic range may owe something to that order, and aren't given as values.", "The remaining notes are on the crystal's structure and ground state.", "The magnetic order is undecided, since the lowest states are too close to rank with confidence.", "The magnetic order is in doubt, since the runs that ranked the orders may have filled the orbitals differently.", "In its magnetic order, a distortion shifts atoms by up to 0.02 Å, which is averaged out in the structure that is given.", "With an open 4f shell on Yb, the crystal may really have a gap: in our tests r²SCAN left none in NaYbS₂, to which HSE06 gave 2.2 eV."]}, "run_times": {"this_property": ["r²SCAN single point with independent-particle optics (22 atoms, 7×7×7 k-mesh, 123 empty bands, k·p interpolation between the k-points, spin-polarised): 56 min on 32 vCPUs (AMD EPYC)."]}}